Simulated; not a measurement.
{"formula": "AgAlSe2", "space_group": "P-4m2", "property": "Seebeck coefficient against doping and temperature", "of": {"carriers": "holes"}, "method": {"name": "Boltzmann equation at a constant relaxation time, on r²SCAN's bands with spin–orbit coupling and without rVV10", "program": "The DFT code and BoltzTraP2 26.3.1", "known_error": "In our only tests with gaps over 1 eV in r²SCAN, on three oxides and TiCoSb, whose gaps reach 2.2 eV, it fell short of all 14 measured coefficients, typically by a third."}, "notes": ["BoltzTraP2 interpolated the bands from 193 k-points that symmetry leaves distinct, and misses further points near the edges by about 1 meV.", "Each mass is that of one parabolic band with as many holes and the same conductivity or Seebeck coefficient.", "The values without an axis are for grains of all orientations side by side.", "While one sign of carrier conducts, the coefficient depends on how the relaxation time changes with energy, and not on its length. The second set of values has scattering in proportion to the density of states, which in doped crystals missed measurements by more, nearly always falling short, and sometimes had the wrong sign.", "Doping only moves the Fermi level in the static crystal's bands, which is crude at 10²¹ per cm³. Phonon drag and polarons are left out, and whether the crystal can be so doped or so heated isn't calculated.", "The remaining notes are on the crystal's structure and ground state.", "r²SCAN+rVV10 puts Cu's and Ag's filled d levels too high, so such a compound's gap is typically 0.6 to 1.1 eV too narrow, and can close."], "caution": "Some of these results are doubtful; see the notes after them.", "values": {"net_doping_per_cm3": [1e+18, 1e+19, 1e+20, 1e+21], "seebeck_coefficient_microvolt_per_K": {"300 K": [567, 377, 221, 109], "600 K": [732, 534, 342, 170], "900 K": [786, 592, 395, 206]}, "seebeck_coefficient_with_scattering_by_density_of_states_microvolt_per_K": {"300 K": [387, 200, 79, 33], "600 K": [568, 372, 194, 86], "900 K": [490, 473, 285, 138]}, "seebeck_coefficient_by_axis_microvolt_per_K": {"a": {"300 K": [569, 382, 237, 123], "600 K": [750, 552, 360, 182], "900 K": [800, 605, 408, 215]}, "c": {"300 K": [563, 369, 195, 70], "600 K": [687, 490, 296, 129], "900 K": [744, 550, 354, 169]}}, "conductivity_over_relaxation_time_1e18_per_ohm_m_s": {"300 K": [0.027, 0.26, 2.4, 22], "600 K": [0.022, 0.22, 2.1, 20], "900 K": [0.019, 0.19, 1.9, 17]}, "conductivity_over_relaxation_time_by_axis_1e18_per_ohm_m_s": {"a": {"300 K": [0.025, 0.24, 2.2, 24], "600 K": [0.023, 0.23, 2.3, 23], "900 K": [0.021, 0.21, 2.1, 21]}, "c": {"300 K": [0.03, 0.29, 2.7, 17], "600 K": [0.019, 0.19, 1.8, 13], "900 K": [0.013, 0.13, 1.3, 11]}}, "undoped_seebeck_coefficient_microvolt_per_K": {"900 K": -540}, "undoped_seebeck_coefficient_with_scattering_by_density_of_states_microvolt_per_K": {"900 K": -701}, "undoped_seebeck_coefficient_by_axis_microvolt_per_K": {"a": {"900 K": -528}, "c": {"900 K": -574}}, "undoped_conductivity_over_relaxation_time_1e18_per_ohm_m_s": {"900 K": 0.0026}, "undoped_conductivity_over_relaxation_time_by_axis_1e18_per_ohm_m_s": {"a": {"900 K": 0.0029}, "c": {"900 K": 0.0021}}, "undoped_carriers_of_each_sign_per_cm3": {"900 K": 1.7e+16}, "fermi_level_below_the_valence_band_top_eV": {"300 K": [-0.08, -0.02, 0.05, 0.16], "600 K": [-0.26, -0.14, -0.02, 0.13], "900 K": [-0.48, -0.3, -0.12, 0.08]}, "conductivity_mass_in_electron_masses": {"300 K": [1.1, 1.1, 1.2, 1.3], "600 K": [1.3, 1.3, 1.3, 1.4], "900 K": [1.5, 1.5, 1.5, 1.6]}, "seebeck_mass_in_electron_masses": {"300 K": [1.8, 1.9, 2.5, 4.0], "600 K": [3.2, 3.2, 3.3, 3.7], "900 K": [3.3, 3.3, 3.3, 3.4]}, "highest_power_factor_over_relaxation_time_1e10_W_per_m_K2_s": {"300 K": 26, "600 K": 57, "900 K": 74}, "doping_at_that_power_factor_per_cm3": {"300 K": 1e+21, "600 K": 1e+21, "900 K": 1e+21}, "seebeck_coefficient_at_that_power_factor_microvolt_per_K": {"300 K": 109, "600 K": 170, "900 K": 206}, "gap_of_these_bands_eV": 1.29}, "structure": {"cell": {"a": 3.921, "c": 6.309}, "sites": [["Ag", "1a", 0, 0, 0], ["Al", "1c", 0.5, 0.5, 0.5], ["Se", "2g", 0, 0.5, 0.2788]], "relaxed_in": "r²SCAN+rVV10", "starting_structure": "a calculated one from the Alexandria database"}, "ground_state": {"method": "r²SCAN+rVV10", "program": "dft", "energy_above_hull_meV_per_atom": 36, "magnetic_order": "none"}, "notes_on_the_results": {"notes": ["The bands have a gap of 1.29 eV, against a gap of 1.35 eV without spin–orbit coupling.", "Within 0.3 eV of their top, the valence bands have maxima at Γ (one valley), at Γ (one valley, 0.10 eV lower) and at R (2 valleys, 0.13 eV lower). Valleys with a barrier of under 15 meV between them count as one.", "At 900 K and light doping, the undoped crystal's own electrons and holes shrink the second set's values, which then hang on the gap.", "The undoped values hang on the gap, and the coefficient above all on the assumption that electrons and holes have the same relaxation time. At 900 K they hold only for a perfect crystal, since a real one's defects can outnumber so few carriers. At 300 and 600 K the gap is too wide for the sums to give them.", "The highest power factor is sought among the dopings of 10¹⁷ to 10²¹ per cm³ that give the coefficient the carriers' own sign, and leave the Fermi level within 0.5 eV of the gap. At 300, 600 and 900 K it is still rising at one of those limits.", "The remaining notes are on the crystal's structure and ground state.", "The crystal lies 36 meV per atom above another structure of this formula, a measured one (COD 1509160) in space group I-42d."]}, "run_times": {"this_property": ["r²SCAN single point, 2 runs (4 atoms): 7 s (96 k-points) and 9 s (384 k-points) on 4 vCPUs (AMD EPYC).", "r²SCAN single point with band energies, 2 runs (4 atoms, 96 k-points): 7 s (bands at 3 k-points) and 10 s (bands at 65 k-points) on 4 vCPUs (AMD EPYC).", "r²SCAN+SOC single point with band energies, 3 runs (4 atoms, 96 k-points): from 10 s (bands at 8 k-points) to 18 s (bands at 50 k-points) on 4 vCPUs (AMD EPYC), summing to 45 s.", "r²SCAN+SOC single point with band energies (4 atoms, 96 k-points, bands at 122 k-points): 12 s on 16 vCPUs (AMD EPYC).", "BoltzTraP2, band interpolation and Boltzmann transport (4 atoms, 8 bands, 193 irreducible k-points): 12 s on 4 vCPUs (AMD EPYC).", "BoltzTraP2, band interpolation and search for valleys (4 atoms, 8 bands, 193 irreducible k-points): 12 s on 4 vCPUs (AMD EPYC).", "Together these used 10 vCPU-minutes."]}}